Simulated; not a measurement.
{"molecule": "RhF6", "what": "How rhodium hexafluoride ionises, takes up an electron and breaks into ions, in the gas", "formula": "F6Rh", "about": "Each species is calculated as one molecule in vacuum, in its lowest form found. Molecules are chosen to fill series, and some have never been made.", "series": ["The ions of MF6, in the gas", "The ions of RhFₙ, in the gas", "Ions by the loss of F from MF6, in the gas", "Ions by the loss of F from RhFₙ, in the gas"], "method": {"program": "PySCF 2.15.1, with density fitting. Our own code converges most of its orbitals, by direct minimisation, moves the atoms, and does some of its sums in a faster order.", "structures": "Relaxed in ωB97X-D3(BJ) and def2-TZVP (def2-SVP on C and H past 12 atoms), with core potentials beyond Kr, and with diffuse s and p functions for an anion. Differences of its forces gave the harmonic vibrations. Hirshfeld's charges and spins rest on spherical, spin-restricted Hartree–Fock atoms in their ground configurations, with fractional fillings.", "search": "A neutral's shapes, conformers and spins were searched with the learned potential OrbMol-v2, and then with DFT. Each ion was relaxed in its likely spins, first in def2-SVP, from the neutral's structure, from forms that the potential proposed and, with up to 8 atoms, from stretched and bent ones. It's the lowest form that any start reached, even if its bonds changed. Other isomers weren't searched for, and may lie lower.", "energies": "Differences of single points on those structures, with all electrons and scalar relativity (X2C), in x2c-TZVPPall with diffuse s, p and d functions (on H, x2c-TZVPall with a diffuse s). Each electronic state is the lowest found in ωB97X-D3(BJ), and the other methods start from it. Open shells are unrestricted, and so is a singlet where that was found to lower it. The main method is ωB97M-V, whose VV10 term is added after convergence, and B2GP-PLYP is a double hybrid. Each species has the spin that is lowest in ωB97M-V, unless all three other functionals put another lower. PBE0, and r²SCAN more so, tend to spread a hole or an extra electron too widely, which makes such ions too stable. An anion counts only if it holds its electron, in ωB97M-V and at its own structure, since the energy of one that doesn't depends on the basis.", "shared_terms": "Every method's value includes the same spin–orbit shift, from two-component X2C with Boettger's screening, in a split-valence basis, with 30% exact and 70% non-collinear Slater exchange, whose spin part is scaled where a transition metal's spin would otherwise change. In tests that scaling itself lowered a state by up to 0.14 eV (2% of an ionisation energy), and which states had it isn't recorded. The shift can also miss much of a degenerate level's lowering, which matters most in small radicals of heavy metals. Adiabatic values and thresholds are for 0 K, with the same unscaled zero-point energies. Vertical ones have none. An affinity is positive where the anion lies below the neutral."}, "checks_against_measurements": ["On 24 measured vertical ionisation energies of transition metals' compounds (d⁰ and d¹⁰ halides and oxides, metallocenes and two carbonyls), ωB97M-V is off by a mean of 0.22 eV (2.3%), which passes the limit of 5% that was set beforehand, as do its trends. It had no case like this one, so this counts as unchecked.", "On 23 measured adiabatic ionisation energies of transition metals' compounds (small oxides, carbonyls, Cp compounds and three monofluorides), ωB97M-V is off by a mean of 0.22 eV (2.9%), which passes the limit of 5% that was set beforehand, as do its trends. It had no case like this one, so this counts as unchecked.", "On 36 measured adiabatic electron affinities of transition metals' compounds (mostly oxides and carbonyls, with only two halides), ωB97M-V is off by a mean of 0.20 eV (9.8%), which passes the limit of 12% that was set beforehand, as do its trends. It had no case like this one, so this counts as unchecked.", "On 14 measured vertical detachment energies (two thirds of them of metal halides' closed-shell anions), ωB97M-V is off by a mean of 0.13 eV (2.7%), but that is too few to judge. It gave no value for 1 more. Its mean signed error is -2.0%, and its largest is 0.22 eV. Its differences between related molecules are 17% off, and 5 of the 5 that are clearly not zero have the right sign. The other methods' mean errors are PBE0-D3(BJ) 11.1% on 14, r²SCAN-D4 15.0% on 14, B2GP-PLYP-D3(BJ) 5.4% on 14, CCSD(T) 1.2% on 14.", "On 16 measured thresholds of dissociative ionisation (of halomethanes, three hydrides and three carbonyls), ωB97M-V is off by a mean of 0.25 eV (2.1%), which passes the limit of 3% that was set beforehand, as do its trends. It had no case like this one, so this counts as unchecked.", "Vertical affinities and the other thresholds have no check of their own."], "check_of_the_search": "120 of these molecules, of up to 25 atoms, were drawn at random and calculated again from other starts, with twice the search. Of 63 main-group ones, 59 kept their ionisation energies and adiabatic affinity within 0.05 eV (about 0.5% of an ionisation energy), and in 1 a value changed by over 0.2 eV or only one search found the ion. Of 57 with a transition metal, 54 kept their ionisation energies and adiabatic affinity within 0.05 eV (about 0.5% of an ionisation energy), and in none a value changed by over 0.2 eV or only one search found the ion.", "check_in_a_second_code": "Psi4 1.11 repeated ωB97M-V's single points for 56 small molecules drawn at random, from its own first guess and with no search for the electronic state. Of 99 adiabatic ionisation energies and affinities, 88 agree within 0.02 eV (about 0.2% of an ionisation energy, or 1% of an affinity), and 9 differ by over 0.1 eV. In 8 of those Psi4's total energies are the higher, as they would be if it stopped in a higher state. The median difference is 0.3 meV. ", "doubts": ["Some of these results are doubtful; see the notes after them."], "ionisation": {"vertical_ionisation_energy": {"eV": {"ωB97M-V": 14.63, "PBE0-D3(BJ)": 14.2, "r²SCAN-D4": 13.48, "B2GP-PLYP-D3(BJ)": 14.73}, "agreement": "They agree on its sign, and span 1.25 eV (9% of ωB97M-V's).", "of_which_eV": {"spin–orbit": -0.07}}, "adiabatic_ionisation_energy": {"the_ion_is": "rearranged", "eV": {"ωB97M-V": 13.35, "PBE0-D3(BJ)": 13.95, "r²SCAN-D4": 14.72, "B2GP-PLYP-D3(BJ)": 14.12}, "agreement": "They agree on its sign, and span 1.37 eV (10% of ωB97M-V's).", "of_which_eV": {"zero-point": -0.05, "spin–orbit": -0.03}}, "the_ion's_relaxation_from_the_neutral's_structure_in_ωB97M-V_eV": -1.27, "the_orbital_that_is_emptied_in_ωB97M-V": {"percent_on": {"F 2p": 75, "Rh 4d": 24}, "rms_radius_Å": 1.4, "without_that_electron_it_is_a": "triplet"}, "notes": ["RhF6⁺ has 1 stretched or broken Rh–F bond (3.09 Å) and 1 new F–F contact at a bonding distance (1.38 Å).", "A spectrum is unlikely to show the adiabatic value, since that form is so unlike the neutral, and a barrier may lie between them.", "In the search's def2-SVP, the lowest form with the neutral's bonds is a quintet 0.8 eV higher, which may not be a minimum."]}, "attachment": {"vertical_electron_affinity": {"eV": {"ωB97M-V": 6.65, "PBE0-D3(BJ)": 6.18, "r²SCAN-D4": 5.45, "B2GP-PLYP-D3(BJ)": 5.98}, "agreement": "They agree on its sign, and span 1.20 eV (18% of ωB97M-V's).", "of_which_eV": {"spin–orbit": 0.09}}, "adiabatic_electron_affinity": {"eV": {"ωB97M-V": 6.87, "PBE0-D3(BJ)": 6.4, "r²SCAN-D4": 5.77, "B2GP-PLYP-D3(BJ)": 6.26}, "agreement": "They agree on its sign, and span 1.10 eV (16% of ωB97M-V's).", "of_which_eV": {"zero-point": 0.03, "spin–orbit": 0.08}}, "anion's_vertical_detachment_energy": {"eV": {"ωB97M-V": 7.1, "PBE0-D3(BJ)": 6.59, "r²SCAN-D4": 5.8, "B2GP-PLYP-D3(BJ)": 6.31}, "agreement": "They agree on its sign, and span 1.30 eV (18% of ωB97M-V's).", "of_which_eV": {"spin–orbit": 0.08}}, "the_ion's_relaxation_from_the_neutral's_structure_in_ωB97M-V_eV": -0.2, "the_extra_electron's_orbital_in_the_relaxed_anion_in_ωB97M-V": {"percent_on": {"Rh 4d": 52, "F 2p": 46}, "rms_radius_Å": 1.4, "without_that_electron_it_is_a": "quartet"}}, "breaking": {"a_threshold_is": "The least energy that an electron has to bring, for two parts at rest in their lowest forms. An ion can appear later than that, since no barrier or rate of breaking is calculated, and attachment happens only at the molecule's resonances, which aren't calculated either. A negative threshold means that the step gives out energy. To break a bond into neutrals or an ion pair, an electron usually has to excite the molecule first, which can take several eV more than the energy given. Only the breaks that are listed were calculated, and another, such as one within a ligand or the loss of H2 or HX, may need less.", "breaks": [{"parts": [{"species": "RhF5", "name": "rhodium pentafluoride", "spins": {"RhF5": "triplet", "RhF5⁺": "quartet", "RhF5⁻": "doublet"}, "in_ωB97M-V_eV": {"adiabatic ionisation energy": 12.98, "adiabatic electron affinity": 6.04}}, {"species": "F", "name": "fluorine atom", "spins": {"F": "doublet", "F⁺": "triplet", "F⁻": "singlet"}, "in_ωB97M-V_eV": {"adiabatic ionisation energy": 17.43, "adiabatic electron affinity": 3.34}}], "thresholds": [{"bond dissociation energy at 0 K": "RhF6 → RhF5 + F", "eV": {"ωB97M-V": 1.6, "PBE0-D3(BJ)": 1.93, "r²SCAN-D4": 2.73, "B2GP-PLYP-D3(BJ)": 2.17}, "agreement": "They agree on its sign, and span 1.13 eV (71% of ωB97M-V's).", "of_which_eV": {"zero-point": -0.09, "spin–orbit": -0.04}}, {"dissociative ionisation": "e⁻ + RhF6 → RhF5⁺ + F + 2 e⁻", "eV": {"ωB97M-V": 14.58, "PBE0-D3(BJ)": 14.52, "r²SCAN-D4": 14.74, "B2GP-PLYP-D3(BJ)": 14.75}, "agreement": "They agree on its sign, and span 0.23 eV (2% of ωB97M-V's).", "of_which_eV": {"zero-point": -0.07, "spin–orbit": -0.01}, "dissociation_energy_of_RhF6⁺_into_these_in_ωB97M-V_eV": 1.23}, {"dissociative ionisation": "e⁻ + RhF6 → RhF5 + F⁺ + 2 e⁻", "eV": {"ωB97M-V": 19.03, "PBE0-D3(BJ)": 19.36, "r²SCAN-D4": 20.25, "B2GP-PLYP-D3(BJ)": 19.54}, "agreement": "They agree on its sign, and span 1.22 eV (6% of ωB97M-V's).", "of_which_eV": {"zero-point": -0.09, "spin–orbit": -0.04}, "dissociation_energy_of_RhF6⁺_into_these_in_ωB97M-V_eV": 5.67}, {"dissociative attachment": "e⁻ + RhF6 → RhF5⁻ + F", "eV": {"ωB97M-V": -4.44, "PBE0-D3(BJ)": -3.7, "r²SCAN-D4": -2.43, "B2GP-PLYP-D3(BJ)": -3.54}, "agreement": "They agree on its sign, and span 2.01 eV (45% of ωB97M-V's).", "of_which_eV": {"zero-point": -0.12, "spin–orbit": -0.07}, "dissociation_energy_of_RhF6⁻_into_these_in_ωB97M-V_eV": 2.43}, {"dissociative attachment": "e⁻ + RhF6 → RhF5 + F⁻", "eV": {"ωB97M-V": -1.74, "PBE0-D3(BJ)": -1.29, "r²SCAN-D4": -0.56, "B2GP-PLYP-D3(BJ)": -1.18}, "agreement": "They agree on its sign, and span 1.18 eV (68% of ωB97M-V's).", "of_which_eV": {"zero-point": -0.09, "spin–orbit": -0.04}, "dissociation_energy_of_RhF6⁻_into_these_in_ωB97M-V_eV": 5.14}, {"ion pair": "e⁻ + RhF6 → RhF5⁺ + F⁻ + e⁻", "eV": {"ωB97M-V": 11.25, "PBE0-D3(BJ)": 11.3, "r²SCAN-D4": 11.45, "B2GP-PLYP-D3(BJ)": 11.4}, "agreement": "They agree on its sign, and span 0.20 eV (2% of ωB97M-V's).", "of_which_eV": {"zero-point": -0.07, "spin–orbit": 0.0}}]}], "notes": ["In ωB97M-V the lowest dissociative ionisation here is e⁻ + RhF6 → RhF5⁺ + F + 2 e⁻, at 14.58 eV. It's the lowest in the other methods too.", "In ωB97M-V the lowest dissociative attachment here is e⁻ + RhF6 → RhF5⁻ + F, at -4.44 eV. It's the lowest in the other methods too."]}, "structures": [{"species": "RhF6", "spin": "quartet", "⟨S²⟩_in_ωB97M-V": 3.76, "spins_relaxed": ["doublet", "quartet"], "electronic_energies_of_other_low_spins_over_this_one_eV": {"doublet": {"ωB97M-V": 0.48, "PBE0-D3(BJ)": 0.46, "r²SCAN-D4": 0.45, "B2GP-PLYP-D3(BJ)": 0.39, "note": "This is a mixture of spins (⟨S²⟩ is 1.76 in ωB97M-V), so the pure doublet's gap may differ much."}}, "starts_relaxed": {"by the learned potential": 34, "by DFT": 11}, "in_ωB97X-D3(BJ)": {"parts": [{"part": "Rh", "count": 1, "Hirshfeld_charge_e": 1.05, "Hirshfeld_spin": 1.76}, {"part": "F", "count": 6, "distances_Å": {"Rh–F": 1.812}, "Hirshfeld_charge_e": -0.17, "Hirshfeld_spin": 0.21}], "angles_degrees": {"F–Rh–F": [90, 180]}, "zero_point_energy_eV": 0.402, "harmonic_wavenumbers_cm⁻¹": "178 181 183 288 291 292 294 296 297 623 623 703 746 746 747", "atoms_Å": "Rh 0.000 0.000 0.000; F -0.402 -1.395 1.083; F -0.858 1.126 1.130; F 0.860 -1.125 -1.130; F 0.402 1.395 -1.084; F 1.543 0.264 0.912; F -1.543 -0.264 -0.911"}}, {"species": "RhF6⁺", "spin": "singlet", "spins_relaxed": ["singlet", "triplet", "quintet"], "starts_relaxed": {"by the learned potential": 48, "by DFT": 15}, "in_ωB97X-D3(BJ)": {"parts": [{"part": "Rh", "count": 1, "Hirshfeld_charge_e": 1.08}, {"part": "F", "count": 1, "distances_Å": {"Rh–F": 2.312}, "Hirshfeld_charge_e": 0.08}, {"part": "F", "count": 3, "distances_Å": {"Rh–F": 1.754}, "Hirshfeld_charge_e": -0.06}, {"part": "F", "count": 1, "distances_Å": {"Rh–F": 1.798}, "Hirshfeld_charge_e": -0.11}, {"part": "F", "count": 1, "distances_Å": {"Rh–F": 3.087}, "Hirshfeld_charge_e": 0.12}], "angles_degrees": {"F–Rh–F": [25, 71, 73, 80, 84, 97, 98, 105, 118, 119, 157, 178]}, "zero_point_energy_eV": 0.357, "harmonic_wavenumbers_cm⁻¹": "42 91 137 145 164 171 179 199 205 248 727 757 802 803 1081", "atoms_Å": "Rh 0.000 0.000 0.000; F -1.184 -1.531 1.265; F -1.053 1.165 0.783; F -0.649 -0.908 -1.354; F 0.973 1.173 -0.954; F 1.311 -0.706 0.928; F -2.538 -1.451 0.989"}}, {"species": "RhF6⁻", "spin": "triplet", "⟨S²⟩_in_ωB97M-V": 2.01, "spins_relaxed": ["singlet", "triplet", "quintet"], "electronic_energies_of_other_low_spins_over_this_one_eV": {"singlet": {"ωB97M-V": 0.29, "PBE0-D3(BJ)": 0.28, "r²SCAN-D4": 0.25, "B2GP-PLYP-D3(BJ)": 0.29, "note": "This is a mixture of spins (⟨S²⟩ is 1.00 in ωB97M-V), so the pure singlet's gap may differ much. It's probably about twice as large."}}, "starts_relaxed": {"by the learned potential": 36, "by DFT": 11}, "in_ωB97X-D3(BJ)": {"parts": [{"part": "Rh", "count": 1, "Hirshfeld_charge_e": 0.83, "Hirshfeld_spin": 1.36}, {"part": "F", "count": 4, "distances_Å": {"Rh–F": 1.871}, "Hirshfeld_charge_e": -0.32, "Hirshfeld_spin": 0.08}, {"part": "F", "count": 2, "distances_Å": {"Rh–F": 1.831}, "Hirshfeld_charge_e": -0.27, "Hirshfeld_spin": 0.15}], "angles_degrees": {"F–Rh–F": [90, 180]}, "zero_point_energy_eV": 0.37, "harmonic_wavenumbers_cm⁻¹": "178 215 218 230 236 238 260 303 304 562 586 653 656 656 680", "atoms_Å": "Rh 0.000 0.000 0.000; F -0.415 -1.455 1.100; F -0.935 1.110 1.117; F 0.935 -1.111 -1.116; F 0.416 1.455 -1.101; F 1.555 0.311 0.994; F -1.554 -0.309 -0.995"}}], "notes_on_the_results": {"doubts": ["ωB97M-V lies 0.74 eV outside the other functionals' range for e⁻ + RhF6 → RhF5⁻ + F (and over 0.3 eV for the vertical electron affinity, the adiabatic electron affinity, the anion's vertical detachment energy, the adiabatic ionisation energy and 3 more thresholds), so the main value is unsure. In smaller compounds of transition metals where it did so, CCSD(T) usually lay towards the others.", "In ωB97M-V, RhF6⁺ at the neutral's structure is a mixture of spins (⟨S²⟩ is 2.56, against 2.00 for a pure triplet), and no energy is corrected for that.", "In r²SCAN-D4 the adiabatic ionisation energy is above the vertical one, by up to 1.25 eV in electronic energy, which a method's own lowest structures and states couldn't give. These are single points on ωB97X-D3(BJ)'s, so at least one of the two values is poor there."]}, "run_times": ["search over shapes, conformers and spins, with the learned potential OrbMol-v2, 2 runs (6 to 7 atoms): 23 s each on 4 vCPUs (AMD EPYC).", "ωB97X-D3(BJ) relaxations of a neutral species, with its vibrations, and its single points in four functionals and with spin–orbit coupling, and its ions at that structure, its Hartree–Fock orbitals and its dipole in small fields, in PySCF (7 atoms): 2,556 s on 8 vCPUs (AMD EPYC).", "search over the ions' shapes, conformers and spins, with the learned potential OrbMol-v2, 2 runs (6 to 7 atoms): 45 to 47 s each on 4 vCPUs (AMD EPYC).", "ωB97X-D3(BJ) relaxations of a cation, with its vibrations, and its single points in four functionals and with spin–orbit coupling, in PySCF (7 atoms): 1,894 s on 8 vCPUs (AMD EPYC).", "ωB97X-D3(BJ) relaxations of an anion, with its vibrations, and its single points in four functionals and with spin–orbit coupling, in PySCF (7 atoms): 1,674 s on 8 vCPUs (Intel Xeon).", "ωB97X-D3(BJ) relaxations of a neutral species, with its vibrations, and its single points in four functionals and with spin–orbit coupling, and its ions at that structure, its Hartree–Fock orbitals and its dipole in small fields, in PySCF, 2 runs (1 to 6 atoms): 14 to 4,118 s each on 4 vCPUs (AMD EPYC).", "ωB97X-D3(BJ) relaxations of a cation, with its vibrations, and its single points in four functionals and with spin–orbit coupling, in PySCF, 2 runs (1 to 6 atoms): 10 to 2,096 s each on 4 vCPUs (AMD EPYC).", "ωB97X-D3(BJ) relaxations of an anion, with its vibrations, and its single points in four functionals and with spin–orbit coupling, in PySCF, 2 runs (1 to 6 atoms): 13 to 2,466 s each on 4 vCPUs (AMD EPYC)."]}